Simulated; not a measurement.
{"formula": "Tb3YS6", "space_group": "R-3", "property": "refractive index and optical absorption", "method": {"name": "r²SCAN+rVV10 by independent particles, moved to HSE06's gap, without excitons, local fields, phonons or spin–orbit coupling", "program": "our DFT code", "known_error": "We have no test with 4f electrons held in the core, and in our tests on 54 other crystals with direct gaps over 1.2 eV, it missed the refractive index measured below the gap by 3% on average."}, "notes": ["The 4f electrons of Tb are held in the core, so every transition from or to them is missing, and the real crystal can absorb light below these onsets.", "The onsets share the error of HSE06's gap. In our tests on six semiconductors with 4f electrons in the core, HSE06's gap was narrower than the measured one, mostly an edge of absorption, by 0.35 eV on average and by up to 0.6.", "The remaining notes are on the crystal's structure and ground state.", "Tb is calculated as trivalent, with its 4f electrons held in the core, so their moment and levels are left out. Its PAW file is pslibrary's, regenerated with an added f projector that was set by agreement with VASP.", "The gap in r²SCAN+rVV10 is usually too narrow, but the 4f levels that are left out, above all Pr's and Tb's, can really lie inside a wide gap, and make the real one narrower still."], "values": {"refractive_index_at_long_wavelengths": 2.34, "electronic_permittivity": 5.45, "refractive_index_at_589_nm": 2.45, "refractive_index_at_589_nm_by_polarisation": {"across c": 2.46, "along c": 2.43}, "birefringence_at_long_wavelengths": 0.033, "birefringence_at_589_nm": 0.035, "abbe_number": 15, "onset_of_direct_absorption_at_1_per_μm_eV": 3.72, "onset_above_band_gap_eV": 0.14, "onset_of_direct_absorption_at_10_per_μm_eV": 4.0, "direct_absorption_at_589_nm_per_μm": 0, "efficiency_of_an_ideal_solar_cell_0.5_μm_thick_by_direct_absorption_percent": 0.6}, "structure": {"cell": {"a": 11.438, "c": 13.596}, "sites": [["Tb", "18f", 0.0495, 0.27, 0.2029], ["Y", "3a", 0, 0, 0], ["Y", "3b", 0, 0, 0.5], ["S", "18f", 0.0193, 0.2126, 0.3977], ["S", "18f", 0.0312, 0.1932, 0.8746]], "relaxed_in": "r²SCAN+rVV10", "starting_structure": "a calculated one from the Alexandria database"}, "ground_state": {"method": "r²SCAN+rVV10", "program": "our DFT code", "energy_above_hull_meV_per_atom": 55, "magnetic_order_without_4f_moments": "none"}, "notes_on_the_results": {"notes": ["Every transition is moved up by 0.61 eV, which makes the least direct gap 3.58 eV, as in HSE06. That is also its band gap.", "The transition across r²SCAN+rVV10's least direct gap, at Γ, is weak: its Kane energy 2|p|²/m is 0.22 eV, as a mean over polarisations (0.20 across c and 0.26 along c). Several states lie at each end, and the Kane energy is summed over those at one end. The first transition at that point whose mean Kane energy is 1 eV or more lies 0.45 eV higher.", "Some polarisation reaches 1 per μm at 3.66 eV, and at 3.74 eV all of them do, a spread of 0.08 eV. By axis, it is first reached at 3.74 eV across c and 3.66 eV along c.", "Up to 11 eV, the mean ε₂, smoothed by 0.1 eV, has peaks of 8.2 at 6.0 eV and 7.8 at 7.8 eV."]}, "run_times": {"this_property": ["Our DFT code, HSE06 single point with band energies (20 atoms, 3×3×3 k-mesh, bands at 4 k-points): 5.0 min on 16 vCPUs (Intel Xeon).", "Our DFT code, r²SCAN+rVV10 single point with independent-particle optics (20 atoms, 32 k-points, 213 bands, k·p interpolation between the k-points): 45 s on 4 vCPUs (AMD EPYC).", "Our DFT code, r²SCAN+rVV10 single point with independent-particle optics (20 atoms, 32 k-points, 1 k-point for the optics, 81 empty bands): 20 s on 4 vCPUs (AMD EPYC).", "Together these used 84 vCPU-minutes."]}}